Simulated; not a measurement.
{"formula": "CsPbI3", "space_group": "Pm-3m", "property": "refractive index and optical absorption", "method": {"name": "r²SCAN with spin–orbit coupling, by independent particles, with the shift that would give HSE06's gap without the coupling, and without excitons, local fields or phonons", "program": "dft", "known_error": "In our tests it missed 15 measured gaps of compounds of Tl, Pb or Bi by 0.4 eV on average, mostly too low, and eight refractive indices were 4% too high."}, "notes": ["Each transition is smeared by 0.1 eV, which limits how well an onset is placed.", "If this is a halide perovskite, its gap with the coupling is far too narrow: in our tests by 0.5 eV with germanium, and in static cubic cells by 1.1 to 2.1 with tin and 1.5 with lead.", "The remaining notes are on the crystal's structure and ground state.", "A real form can lie above another if it is made at high pressure or temperature. DFT can also misrank two forms, as r²SCAN puts rutile above anatase, and hcp Co above bcc.", "The ground state's two gaps alone don't show whether spin–orbit coupling has inverted the bands.", "Without spin–orbit coupling, the gap in r²SCAN+rVV10 of a compound of Pb, Bi or Po can be far wider than the real one, as it is in PbTe and Bi₂Te₃.", "With spin–orbit coupling a gap in r²SCAN+rVV10 is usually too narrow, unless the bands are inverted, so it needn't be nearer the real one than the gap without."], "caution": "Some of these results are doubtful; see the notes after them.", "structure": {"cell": {"a": 6.269}, "sites": [["Cs", "1a", 0, 0, 0], ["Pb", "1b", 0.5, 0.5, 0.5], ["I", "3c", 0, 0.5, 0.5]], "relaxed_in": "r²SCAN+rVV10", "starting_structure": "a calculated one from the Materials Project"}, "values": {"refractive_index_at_long_wavelengths": 2.58, "electronic_permittivity": 6.65, "refractive_index_at_589_nm": 2.69, "abbe_number": null, "onset_of_direct_absorption_at_1_per_μm_eV": 0.76, "onset_above_band_gap_eV": 0.31, "onset_of_direct_absorption_at_10_per_μm_eV": 1.79, "direct_absorption_at_589_nm_per_μm": 15, "efficiency_of_an_ideal_solar_cell_0.5_μm_thick_by_direct_absorption_percent": 10.8}, "measured": ["Measured on CsPbI3 (phase not stated): refractive index 2.46 (at 435 nm)."], "ground_state": {"method": "r²SCAN+rVV10", "program": "dft", "energy_above_hull_meV_per_atom": 59, "magnetic_order": "none"}, "notes_on_the_results": {"notes": ["Every transition is moved up by 0.17 eV, which without the coupling would make the least direct gap 1.76 eV, as in HSE06. The coupling narrows r²SCAN's least direct gap by 1.31 eV, to 0.29 eV, which the shift makes 0.46 eV. It narrows r²SCAN's band gap by 1.31 eV, and the same change turns the 1.76 eV in HSE06 into 0.46 eV.", "Direct absorption that is under 1 per μm, but can still matter in a thick piece, begins at the least direct gap of 0.46 eV.", "Up to 7 eV, the mean ε₂, smoothed by 0.1 eV, has a peak of 7.4 at 3.2 eV.", "Light of 589 nm lies above the direct gap, so the index there is the real part of a complex one, which we haven't tested and which can change fast with the wavelength. The index doesn't rise from 656 nm to 486, where it is 2.79 and 2.66, so it has no Abbe number.", "Sunlight (AM1.5G) offers 66.8 mA/cm² above the band gap of 0.46 eV, of which a film 500 nm thick on a mirror, with no reflection at its front, absorbs 58.2. With only the radiative loss of a perfect absorber with that gap, a film's efficiency would be 10.8%.", "Without the coupling, by the same functional and shift, absorption would reach 1 per μm at 1.81 eV, which is 0.05 eV above its band gap of 1.76 eV; at 589 nm the absorption would be 4.0 per μm and the index 2.78; a film's efficiency would be 25.9%.", "The remaining notes are on the crystal's structure and ground state.", "The crystal lies 59 meV per atom above another structure of this formula, a measured one (COD 4127358) in space group Pnma."]}, "run_times": {"this_property": ["r²SCAN single point, 2 runs (5 atoms): 5 s (54 k-points) and 10 s (256 k-points) on 4 vCPUs (AMD EPYC).", "r²SCAN single point with band energies, 2 runs (5 atoms, 54 k-points): 6 s (bands at 2 k-points) and 7 s (bands at 19 k-points) on 4 vCPUs (AMD EPYC).", "HSE06 single point with band energies (5 atoms, 54 k-points, bands at 1 k-point): 10 s on 16 vCPUs (AMD EPYC).", "r²SCAN+SOC single point with band energies (5 atoms, 54 k-points, with a search for the band edges over many further k-points): 6 s on 16 vCPUs (AMD EPYC).", "r²SCAN+SOC single point with independent-particle optics (5 atoms, 108 k-points, 13,500-point k-mesh for the optics, 156 bands): 3.1 min on 16 vCPUs (AMD EPYC).", "r²SCAN single point with independent-particle optics (5 atoms, 108 k-points, 13,500-point k-mesh for the optics, 78 bands): 32 s on 16 vCPUs (AMD EPYC).", "r²SCAN single point with independent-particle optics (5 atoms, 5×5×5 k-mesh, 78 bands, k·p interpolation between the k-points): 28 s on 4 vCPUs (AMD EPYC).", "Together these used 67 vCPU-minutes."]}}